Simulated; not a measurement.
{"title": "Selective deposition: a molecule's loss from a full layer of Et₂S [diethyl sulfide] on bare Cu(111), by H₂O [water]", "notation": "A star marks what is bound to the surface. Where an atom or a bond is called the face's, it may be the layer's.", "scope": "Only a few sorts of loss were searched, and “the by-product” is whatever leaves the layer. The co-reactant has to react within the layer. Any that splits elsewhere on the metal and diffuses in is left out. No other isomer of what leaves was searched.", "series": [{"series": "Selective deposition: a molecule's loss from a layer of Et₂S [diethyl sulfide] on each surface, by H₂O [water]", "what_changes": "the surface"}, {"series": "Selective deposition: a molecule's loss from a layer of each inhibitor on bare Cu(111), by H₂O [water]", "what_changes": "the inhibitor"}, {"series": "Selective deposition: a molecule's loss from a layer of Et₂S [diethyl sulfide] on bare Cu(111), by each co-reactant", "what_changes": "the co-reactant"}], "method": {"slab": "The slab was cut from the bulk crystal, with 4 atomic layers. The lowest 2 are held at the bulk's places. Its pattern was then repeated in a wider cell. It carries a layer of C₄H₉S from Et₂S, held by S–Cu and C–Cu bonds (Et₂S → C₄H₉S* + ½ H₂), with 4 in the cell, or 2.7 per nm². Learned potentials proposed that packing, and it's full by our own criterion. For each sort of loss up to three molecules were tried, from the half that the potential finds better held (or the nearest pairs, for a disulfide), and the easiest is given. A weaker one may go sooner, and the last ones later. For this record DFT relaxed all but the 54 held atoms of the slab's 164 (Cu₁₀₈C₁₆H₃₆S₄), in a periodic cell of 13.08 by 13.08 Å at 120° (1.48 nm²) that is 27.5 Å high.", "dft": "Plane-wave PAW DFT, with a cutoff of 540 eV (around which the plane waves fade out), a 2×2 mesh of k-points shifted from Γ by 0.5 and 0.5 of a step, Gaussian smearing of 0.2 eV and a dipole correction. Each gas is one molecule in a box, at the same cutoff. Structures were converged on r²SCAN+rVV10's own forces, to 0.03 eV/Å unless a doubt says otherwise, by our optimiser, in which a learned potential only chooses the next point. Each energy is then a single point with a search for lower electronic states, magnetic ones included. The values in optB88-vdW, rev-vdW-DF2 and RPBE are such single points on r²SCAN+rVV10's structures, and not those methods' own minima or saddles. RPBE has no dispersion term, so can put a state that dispersion binds, as it does a large adsorbed molecule, far too high.", "search_for_poses": "The bound state is the lowest unreacted one that the searches for reactions met, so only places near the reacting sites were tried.", "search_for_reactions": "The sorts of reaction were chosen by rule, from the molecule's groups and the face's sites. Each was searched with the potential PET-MAD (PET-MAD-S 1.6, learned from r²SCAN without spin), with D3(BJ) added, from many docked starts at a few sites of each kind, by climbing from half-made bonds and by driving them. DFT followed the likeliest paths of the likeliest sorts, going by their tops and by how firmly their products are held. A product is its own path's, and a lower one may lie at another site. A saddle has a negative curvature in DFT, and was followed down on both sides. No barrier was searched for between the gas, the bound state and a path's own start. A lower path, or another reaction altogether, may exist.", "warnings": "The optimiser's points go through the program's interface for dynamics, which can warn of a trajectory's energy whenever the search jumps to an unrelated structure. A real change of electronic state at a given structure shows against its single point, and is then listed as a doubt.", "states": "All of these are r²SCAN+rVV10's, unless a key names another method. An atom's number is its place in the cell, and a bonded neighbour is any atom within about 1.3 times the sum of the covalent radii, which at a saddle can be a mere contact. Energies count from the surface before the step, with any arriving gas far away. An imaginary wavenumber is from DFT's curvature along a direction that the optimiser's model gave, so its size is a lower limit. Where a molecule has no bound empty level, its LUMO is a state of its box. A d band's centre is taken from 10 eV below the Fermi level to 5 eV above. The dipole is the whole cell's, and is positive where its positive end is on top. Lists of vibrations hold the other atoms still, and so can give a smaller imaginary one. Positions are those of the molecule and the atoms that hold it, with the vacuum along +z."}, "known_errors": ["This method's transition states missed our check against measurements: r²SCAN+rVV10 put 18 of 19, mostly of small molecules on silicon and metals, lower against the gas than experiments do, and was off by 0.38 eV on average (76% of their mean size, or 3.7 decades in a rate at 250 °C), and rev-vdW-DF2 by 0.30 eV (59%). A second check judged r²SCAN+rVV10's mean errors by pass marks that we fixed beforehand. Its measurements are mostly of small molecules, and its desorptions mostly of weakly bound ones, near 200 K. The 55 free-energy barriers to desorption from metals were 22% off, mostly too high, which passes, but is no better than guessing one value for all (rev-vdW-DF2 was 30% off, mostly too low, and misses). Without Au and Ag r²SCAN+rVV10's error is 32%, which would miss. The 31 on bare oxides and graphite were 18% off, which passes (rev-vdW-DF2 was 29% off, and misses). The 20 prefactors of desorption were 1.5 decades off, mostly too high, which only just passes, but is no better than guessing one value for all. The 16 free-energy barriers to a first reaction on metals were 26% off, mostly too low, which misses (rev-vdW-DF2 was 26% off, mostly too low, and misses). The 14 free-energy barriers to a layer's decomposition on metals were 51% off, mostly too high, which misses, and is no better than guessing one value for all (rev-vdW-DF2 was 50% off, and misses). The worst was four times too high, in a perfect layer that left its fragments no free site, and 3 more layers gave no value. The 10 chances that a precursor reacts at a collision were 4.2 decades off, too high in 8, which misses, and is no better than guessing one value for all (rev-vdW-DF2 was 4.0 decades off, too high in 8, and misses). About half of those references are our estimates from the dose that saturates a face, whereas the calculation is for its best site. The 12 chances that H₂ or CH₄ reacts at a collision with a metal were 1.6 decades off, too high in 12, which passes (rev-vdW-DF2 was 1.0 decades off, too high in 10, and passes). The 43 full layers' densities were 27% off, which misses. On metals the outcome was right for 42 of 43 molecules that react on heating, and 18 of 27 that leave whole, which misses. Another 5 of its slowest cases hadn't ended. No rate was checked for a precursor of Mo, Ru or Hf, on a native oxide, or for any precursor on a layer.", "Outside the rates, energies are electronic ones, extrapolated to no smearing, with no zero-point, thermal or entropy terms and no spin–orbit coupling. They hold for this slab and coverage, and the slab's size wasn't varied for this case.", "The layer is one small, perfect patch, and its neighbours' rearranging adds noise to every energy. A molecule beside a gap, a step or an earlier loss may go much sooner. One that has made further bonds to the face or to its neighbours, which this layer leaves out, may go much later.", "These are calculated steps on ideal slabs, and no forecast of whether or where a film grows, even where the methods agree. A rule that we built on such steps called 22 of 50 published cases of selective deposition rightly (44%), where always saying “no selectivity” gets 25."], "binding": {"value": {"quantity": "adsorption energy, which is negative where it binds. With its sign turned it's the barrier to desorption, if none lies in the way of adsorption", "eV": {"r²SCAN+rVV10": -0.43, "optB88-vdW": -0.4, "rev-vdW-DF2": -0.36, "RPBE": 0.02}, "agreement": "The slab's 3 methods with dispersion agree on the sign, and span 0.07 eV, or 16% of r²SCAN+rVV10's value."}, "held_by": "1 hydrogen bond between its H and the face's S", "shortest_distances_Å": {"its H to the face's S": 2.43}, "states": {"the surface alone": {"bonded_neighbours_Å": {"Cu90": "9 Cu at 2.47 to 2.54", "S125": "C124 1.78, C126 1.85, Cu100 2.29, Cu95 2.37, Cu96 2.71"}, "bader_charges_e": {"Cu90": -0.02, "S125": -0.11}, "work_function_eV": 3.11, "d_band_centres_from_the_fermi_level_eV": {"Cu90": -2.7}, "dipole_e_Å": 1.51}, "the free molecule": {"bonded_neighbours_Å": {"O165": "H166 0.96, H167 0.96", "H166": "O165 0.96", "H167": "O165 0.96"}, "bader_charges_e": {"O165": -1.13, "H166": 0.57, "H167": 0.57}, "homo_lumo_gap_eV": {"r²SCAN+rVV10": 7.22}}, "the bound molecule": {"bonded_neighbours_Å": {"Cu90": "9 Cu at 2.47 to 2.54", "S125": "C124 1.79, C126 1.85, Cu100 2.30, Cu95 2.59", "O165": "H167 0.97, H166 0.97", "H166": "O165 0.97", "H167": "O165 0.97"}, "bader_charges_e": {"Cu90": -0.05, "S125": -0.11, "O165": -1.19, "H166": 0.55, "H167": 0.57, "sum over the atoms from the gas": -0.07}, "work_function_eV": 3.29, "dipole_e_Å": 1.36}}, "vibrations": {"method": "r²SCAN+rVV10, harmonic, with imaginary wavenumbers written as negative", "moving_atoms": "H2O", "zero_point_energy_less_the_reactants_eV": 0.06, "wavenumbers_per_cm": [3645, 3584, 1624, 485, 370, 306, 141, 106, 95]}, "positions_Å": "Cu90 -5.84 10.04 12.11; Cu95 -3.69 8.81 12.14; Cu100 -1.46 7.49 12.21; C124 -1.28 9.88 14.24; S125 -2.20 8.35 14.21; C126 -1.82 7.38 15.73; O165 -5.38 8.88 15.27; H166 -5.83 8.86 14.41; H167 -4.45 8.85 14.99"}, "reactions": [{"sort": "the group's replacement by the co-reactant", "equation": "C₄H₉S* + H₂O → Et₂S + OH*", "reacting_bonds": {"where_the_path's_search_began": "at a Cu atom bonded to one C and nine Cu, for the first molecule that was tried", "bonds_to_form": ["H166–C138"], "bonds_to_break": ["O165–H166"], "pairs_that_the_search_drew_together": ["O165–Cu94"], "bonds_free_to_break_or_stay": ["C138–Cu94", "S139–Cu89"]}, "outcome": "One saddle was found on the path.", "values": [{"quantity": "barrier, from the bound molecule to the highest saddle", "eV": {"r²SCAN+rVV10": 0.6, "optB88-vdW": 0.67, "rev-vdW-DF2": 0.65, "RPBE": 0.73}, "agreement": "The slab's 3 methods with dispersion span 0.07 eV, or 12% of r²SCAN+rVV10's value."}, {"quantity": "energy of the highest saddle, from the reactants apart", "eV": {"r²SCAN+rVV10": 0.17, "optB88-vdW": 0.27, "rev-vdW-DF2": 0.3, "RPBE": 0.75}, "agreement": "The slab's 3 methods with dispersion agree on the sign, and span 0.13 eV, or 76% of r²SCAN+rVV10's value. RPBE, without dispersion, has the same sign as r²SCAN+rVV10."}, {"quantity": "reaction energy with all the products on the surface, from the reactants apart", "eV": {"r²SCAN+rVV10": -0.97, "optB88-vdW": -0.86, "rev-vdW-DF2": -0.77, "RPBE": -0.41}, "agreement": "The slab's 3 methods with dispersion agree on the sign, and span 0.20 eV, or 21% of r²SCAN+rVV10's value. RPBE, without dispersion, has the same sign as r²SCAN+rVV10."}, {"quantity": "reaction energy with the by-product in the gas, from the reactants apart", "eV": {"r²SCAN+rVV10": 0.04, "optB88-vdW": 0.15, "rev-vdW-DF2": 0.07, "RPBE": -1.09}, "agreement": "The slab's 3 methods with dispersion agree on the sign, and span 0.11 eV, about a value near zero. RPBE, without dispersion, has the opposite sign to r²SCAN+rVV10."}, {"quantity": "desorption energy of the by-product, which includes the surface's relaxation afterwards, with no barrier searched for", "eV": {"r²SCAN+rVV10": 1.01, "optB88-vdW": 1.01, "rev-vdW-DF2": 0.83, "RPBE": -0.67}, "agreement": "The slab's 3 methods with dispersion agree on the sign, and span 0.18 eV, or 18% of r²SCAN+rVV10's value. RPBE, without dispersion, has the opposite sign to r²SCAN+rVV10."}], "states": [{"state": "the path's start", "is": "a minimum", "energy_eV": -0.2, "lengths_Å": {"H166–C138": 2.78, "O165–H166": 0.98, "O165–Cu94": 3.43, "C138–Cu94": 2.06, "S139–Cu89": 2.36}}, {"state": "the saddle", "is": "a saddle", "energy_eV": 0.17, "lengths_Å": {"H166–C138": 1.53, "O165–H166": 1.13, "O165–Cu94": 2.96, "C138–Cu94": 2.53, "S139–Cu89": 2.28}, "angles_deg": {"O165–H166–C138": 169, "Cu94–C138–H166": 65}, "imaginary_wavenumber_per_cm": 634, "bonded_neighbours_Å": {"Cu89": "S139 2.28, 9 Cu at 2.49 to 2.59", "Cu94": "9 Cu at 2.48 to 2.57", "C138": "H145 1.10, C137 1.53, S139 1.79", "S139": "C138 1.79, C140 1.84, Cu89 2.28", "O165": "H167 0.97, H166 1.13, Cu82 2.02", "H166": "O165 1.13"}, "bader_charges_e": {"Cu89": 0.09, "Cu94": 0.1, "C138": -0.36, "S139": -0.07, "O165": -1.18, "H166": 0.51}, "work_function_eV": 3.2, "dipole_e_Å": 1.44, "other_bonds_since_the_reactants": "Cu82–O165 formed"}, {"state": "the path's end", "is": "a minimum", "energy_eV": -0.97, "lengths_Å": {"H166–C138": 1.09, "O165–H166": 2.21, "O165–Cu94": 2.44, "C138–Cu94": 3.41, "S139–Cu89": 2.35}, "bonded_neighbours_Å": {"Cu89": "S139 2.35, 9 Cu at 2.49 to 2.62", "Cu94": "9 Cu at 2.44 to 2.59", "C138": "H166 1.09, H145 1.09, C137 1.52, S139 1.82", "S139": "C138 1.82, C140 1.83, Cu89 2.35", "O165": "H167 0.97, Cu82 2.00, Cu99 2.03", "H166": "C138 1.09"}, "bader_charges_e": {"Cu89": 0.1, "Cu94": 0.08, "C138": -0.06, "S139": -0.04, "O165": -1.19, "H166": 0.08}, "work_function_eV": 3.0, "dipole_e_Å": 1.61, "other_bonds_since_the_reactants": "Cu82–O165 and Cu99–O165 formed"}, {"state": "the surface after the step", "is": "a minimum", "lengths_Å": {"O165–Cu94": 2.01}, "bonded_neighbours_Å": {"Cu89": "9 Cu at 2.46 to 2.56", "Cu94": "O165 2.01, 9 Cu at 2.45 to 2.65", "O165": "H167 0.96, Cu94 2.01, Cu82 2.03, Cu99 2.04"}, "bader_charges_e": {"Cu89": -0.03, "Cu94": 0.18, "O165": -1.21}, "work_function_eV": 3.25, "dipole_e_Å": 1.41, "other_bonds_since_the_reactants": "Cu82–O165 and Cu99–O165 formed"}, {"state": "the leaving gas", "is": "a molecule of C₄H₁₀S", "lengths_Å": {"H166–C138": 1.09}, "bonded_neighbours_Å": {"C138": "H145 1.09, H166 1.09, C137 1.52, S139 1.81", "S139": "C138 1.81, C140 1.81", "H166": "C138 1.09"}, "bader_charges_e": {"C138": -0.03, "S139": -0.04, "H166": 0.0}, "homo_lumo_gap_eV": {"r²SCAN+rVV10": 5.05}}], "vibrations_at_its_top": {"method": "r²SCAN+rVV10, harmonic, with imaginary wavenumbers written as negative", "moving_atoms": "C4H11CuOS", "zero_point_energy_less_the_reactants_eV": -0.03, "wavenumbers_per_cm": [3697, 3108, 3084, 3063, 3053, 3032, 3025, 2965, 2961, 2960, 1571, 1485, 1471, 1466, 1457, 1438, 1387, 1378, 1288, 1272, 1260, 1254, 1074, 1057, 1041, 1026, 994, 976, 926, 764, 751, 706, 628, 590, 522, 422, 365, 345, 242, 229, 212, 192, 177, 167, 165, 160, 131, 120, 112, 99, 83, 74, 51, -637]}, "positions_Å": {"the saddle": "Cu82 11.62 5.01 12.20; Cu89 7.22 5.01 12.25; Cu94 9.42 3.73 12.23; C137 9.39 3.71 16.16; C138 8.92 3.83 14.71; S139 7.65 5.06 14.49; C140 6.20 4.60 15.53; C141 5.82 3.14 15.48; H142 10.20 2.97 16.21; H143 8.60 3.38 16.85; H144 9.79 4.65 16.53; H145 8.55 2.86 14.35; H146 5.39 5.22 15.14; H147 6.43 4.93 16.55; H148 6.62 2.50 15.86; H149 4.93 2.96 16.09; H150 5.59 2.83 14.46; O165 11.18 5.10 14.17; H166 10.19 4.56 14.27; H167 11.07 6.04 14.40", "the surface after the step": "Cu82 11.70 5.00 12.17; Cu89 7.20 5.01 12.10; Cu94 9.39 3.69 12.18; Cu99 9.34 6.30 12.16; O165 10.16 5.00 13.49; H167 10.07 4.83 14.44"}}], "rates": {"about": "Rates are by transition-state theory, from each named method's energies on r²SCAN+rVV10's structures, with a value for each temperature. The spread is the range of the methods' logarithms. rev-vdW-DF2 and optB88-vdW are close kin, so their agreement shows little. Gases are ideal, with their translation, rigid rotation, symmetry number and spin. Calculated vibrations are r²SCAN+rVV10's harmonic ones, of the whole molecule and of the surface's light atoms that it engages. A small imaginary one counts as real, and any under 50 cm⁻¹ is raised to that. Every site is taken to cover 0.2 nm², to match the calculated one, to ignore its neighbours and to trap each molecule that strikes it while it's empty. Desorption follows from that by detailed balance. “At once” marks a constant over kT/h, about 10¹³ s⁻¹, where this theory fails and no spread is given. A reaction's rate is how fast an unreacted site is converted for good, if that were its only reaction. A layer's group that leaves as a molecule counts as lost only once it's in the gas. The rate includes the wait for a molecule, so it can't exceed the collisions, and methods that all reach that limit may still differ on the barrier. Tunnelling, other conformers and a weakly bound molecule's free gliding are left out, so the spread isn't the whole error. These are single steps on an ideal face, and not rates of growth.", "celsius": [150, 250, 350, 450], "gas_pressure_Pa": 10, "log10_collisions_with_a_site_per_second": [4.8, 4.7, 4.7, 4.7], "the_whole_molecule": {"vibrations": "calculated", "entropy_of_adsorption_J_per_mol_K_at_250_C_and_1_bar": -128, "desorption": {"log10_prefactor_per_second_at_250_C": 15.2, "arrhenius_activation_energy_eV_at_250_C": {"r²SCAN+rVV10": 0.33, "rev-vdW-DF2": 0.26, "optB88-vdW": 0.3}, "log10_rate_constant_per_second": {"r²SCAN+rVV10": [11.2, 12.0, 12.5, 12.8], "rev-vdW-DF2": [12.0, 12.7, 13.1, "at once"], "optB88-vdW": [11.6, 12.3, 12.7, 13.0], "spread": [0.8, 0.7, 0.6, null]}}, "log10_share_of_sites_taken_if_it_did_not_react": {"r²SCAN+rVV10": [-6.4, -7.3, -7.8, -8.2], "rev-vdW-DF2": [-7.3, -7.9, -8.4, -8.7], "optB88-vdW": [-6.8, -7.5, -8.0, -8.4], "spread": [0.9, 0.6, 0.6, 0.5]}}, "reactions": [{"equation": "C₄H₉S* + H₂O → Et₂S + OH*", "vibrations": "calculated", "over_its_transition_state_from_the_bound_molecule": {"log10_prefactor_per_second_at_250_C": 11.7, "arrhenius_activation_energy_eV_at_250_C": {"r²SCAN+rVV10": 0.49, "rev-vdW-DF2": 0.54, "optB88-vdW": 0.55}, "log10_rate_constant_per_second": {"r²SCAN+rVV10": [5.9, 7.0, 7.8, 8.3], "rev-vdW-DF2": [5.3, 6.5, 7.4, 8.0], "optB88-vdW": [5.2, 6.4, 7.3, 7.9], "spread": [0.7, 0.6, 0.5, 0.4]}}, "log10_reverse_rate_constant_per_second": {"r²SCAN+rVV10": [0.6, 2.9, 4.4, 5.6], "rev-vdW-DF2": [1.6, 3.7, 5.1, 6.2], "optB88-vdW": [0.8, 3.1, 4.6, 5.7], "spread": [1.0, 0.8, 0.7, 0.6]}, "desorption_of_its_by_product": {"log10_prefactor_per_second_at_250_C": 17.6, "arrhenius_activation_energy_eV_at_250_C": {"r²SCAN+rVV10": 0.91, "rev-vdW-DF2": 0.74, "optB88-vdW": 0.91}, "log10_rate_constant_per_second": {"r²SCAN+rVV10": [6.7, 8.8, 10.2, 11.2], "rev-vdW-DF2": [8.8, 10.5, 11.6, 12.4], "optB88-vdW": [6.7, 8.8, 10.2, 11.2], "spread": [2.1, 1.7, 1.4, 1.2]}}, "log10_chance_that_a_colliding_molecule_reacts_before_it_leaves": {"r²SCAN+rVV10": [-5.3, -5.0, -4.7, -4.5], "rev-vdW-DF2": [-6.7, -6.1, -5.7, -5.3], "optB88-vdW": [-6.4, -5.8, -5.4, -5.1], "spread": [1.4, 1.1, 1.0, 0.8]}, "log10_rate_per_site_per_second": {"r²SCAN+rVV10": [-0.5, -0.2, 0.0, 0.2], "rev-vdW-DF2": [-2.0, -1.4, -1.0, -0.7], "optB88-vdW": [-1.6, -1.1, -0.8, -0.5], "spread": [1.5, 1.2, 1.0, 0.9]}}]}, "run_times": ["r²SCAN+rVV10 relaxation, with the learned potential PET-MAD choosing the steps, 5 runs (152 to 167 atoms): 342 to 2,213 s each on 16 vCPUs (Intel Xeon).", "r²SCAN+rVV10 single point, with a search for lower electronic states, 8 runs (152 to 167 atoms): 1,082 to 3,376 s each on 16 vCPUs (AMD EPYC, Intel Xeon).", "r²SCAN+rVV10 relaxation of a molecule in the DFT code, with the learned potential PET-MAD choosing the steps, 2 runs (3 to 15 atoms): 14 to 50 s each on 8 vCPUs (AMD EPYC).", "r²SCAN+rVV10 single point of a molecule in the DFT code, with a search for lower electronic states, 2 runs (3 to 15 atoms): 15 to 52 s each on 8 vCPUs (AMD EPYC).", "search for the step's paths with the learned potential PET-MAD and D3(BJ) (167 atoms): 6,647 s on 32 vCPUs (AMD EPYC).", "r²SCAN+rVV10 search for saddles and their ends in the DFT code, with the learned potential PET-MAD choosing the steps (167 atoms): 12,412 s on 16 vCPUs (Intel Xeon).", "anneals by molecular dynamics, and relaxations with a learned potential, and not DFT (152 atoms): 46 s on one shared H100.", "rev-vdW-DF2 single point of a molecule in the DFT code, with a search for lower electronic states, 2 runs (3 to 15 atoms): 9 to 92 s each on 8 vCPUs (AMD EPYC, Intel Xeon).", "optB88-vdW single point of a molecule in the DFT code, with a search for lower electronic states, 2 runs (3 to 15 atoms): 16 to 92 s each on 8 vCPUs (AMD EPYC, Intel Xeon).", "RPBE single point of a molecule in the DFT code, with a search for lower electronic states, 2 runs (3 to 15 atoms): 6 to 56 s each on 8 vCPUs (AMD EPYC, Intel Xeon).", "rev-vdW-DF2 single point, with a search for lower electronic states (164 atoms): 1,666 s on 16 vCPUs (Intel Xeon).", "optB88-vdW single point, with a search for lower electronic states (164 atoms): 1,083 s on 16 vCPUs (Intel Xeon).", "RPBE single point, with a search for lower electronic states (164 atoms): 1,068 s on 16 vCPUs (Intel Xeon).", "rev-vdW-DF2 single points on 4 structures in the DFT code, with a search for lower electronic states (167 atoms): 4,258 s on 16 vCPUs (Intel Xeon).", "optB88-vdW single points on 4 structures in the DFT code, with a search for lower electronic states (167 atoms): 4,834 s on 16 vCPUs (Intel Xeon).", "RPBE single points on 4 structures in the DFT code, with a search for lower electronic states (167 atoms): 6,481 s on 16 vCPUs (Intel Xeon).", "r²SCAN+rVV10 force constants by finite differences in the DFT code, 9 runs (152 to 167 atoms): 2,466 to 11,710 s each on 16 vCPUs (AMD EPYC, Intel Xeon).", "r²SCAN+rVV10 force constants by finite differences in the DFT code, 2 runs (3 to 15 atoms): 57 to 629 s each on 8 vCPUs (AMD EPYC, Intel Xeon)."]}